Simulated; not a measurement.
{"formula": "Mn4GaC2As", "space_group": "P-6m2", "property": "relaxed structure and formation energy", "method": {"name": "r²SCAN", "program": "dft", "known_error": "On magnetic metals in our tests, it missed measured formation enthalpies by 0.08 eV per atom and volumes by 2% on average. Its competing phases and elements may have used any of our builds. Put on one zero, their energies agreed within 0.13 meV per atom in nine of ten, but about one magnetic run in fifty ended in another state."}, "notes": ["A learned potential took the relaxation's first steps, and DFT finished it. No distortion of lower symmetry was looked for, except any that an order of spins or orbitals brings, so the crystal may be unstable against one.", "The hull is built from a list of measured and predicted phases of these elements, in the same method. Most of those were relaxed by a learned potential and then loosely by DFT, which in a few left the potential's cell as it was.", "In our tests the cohesive energies of 22 transition metals missed by 0.4 eV per atom on average, and a compound carries its elements' errors in proportion.", "A label such as Mn1 counts that element's sites, in the structure's order.", "Our list of phases has no other structure of this formula, so none was compared.", "r²SCAN can give a metal moments that are too large, or that the real one lacks, and can choose the wrong order."], "caution": "Some of these results are doubtful; see the notes after them.", "values": {"formation_energy_eV_per_atom": -0.102, "energy_above_hull_meV_per_atom": 126, "cohesive_energy_eV_per_atom": 4.33, "band_gap_eV": 0.0, "states_at_fermi_level_per_eV_per_atom": 0.15, "unenhanced_sommerfeld_coefficient_mJ_per_K2_per_mol_of_atoms": 0.36, "density_g_per_cm3": 7.08, "volume_Å3_per_atom": 11.39, "magnetic_order": "antiferromagnetic", "kind_of_order_is_decided_in_this_method": true, "net_moment_μB_per_formula_unit": 0.0, "dimensions_of_bonding": 3, "is_polar": false, "nearest_neighbours_Å": {"Mn–C": 1.96, "Mn–As": 2.49, "Mn–Ga": 2.68}, "neighbours": {"Mn1": "3 C at 2.05 Å, 3 As at 2.49 Å and 9 Mn (3 at 2.67 and 6 at 2.99 Å) [MnC₃As₃ octahedron, angles 74 to 96°]", "Mn2": "3 C at 1.96 Å, 9 Mn (3 at 2.67 and 6 at 2.99 Å) and 3 Ga at 2.68 Å", "Ga": "6 Mn at 2.68 Å and 6 Ga at 2.99 Å", "C": "6 Mn (3 at 1.96 and 3 at 2.05 Å)", "As": "6 Mn at 2.49 Å"}, "lowest_mixture_of_other_formulas": [{"formula": "Mn2GaC", "space_group": "P6_3/mmc", "share_of_atoms": 0.5, "formation_energy_eV_per_atom": -0.173, "structure_is_by_analogy": true}, {"formula": "Mn3As2", "space_group": "Ibam", "share_of_atoms": 0.312, "formation_energy_eV_per_atom": -0.43, "structure_is_from": "our own calculations"}, {"formula": "Mn2C", "space_group": "Pnnm", "share_of_atoms": 0.094, "formation_energy_eV_per_atom": -0.077, "structure_is_by_analogy": true}, {"formula": "C", "share_of_atoms": 0.094}], "energy_above_that_mixture_meV_per_atom": 126}, "structure": {"cell": {"a": 2.992, "c": 11.753}, "sites": [["Mn", "2g", 0, 0, 0.3474], ["Mn", "2h", "1/3", "2/3", 0.174], ["Ga", "1a", 0, 0, 0], ["C", "2i", "2/3", "1/3", 0.2528], ["As", "1d", "1/3", "2/3", 0.5]], "relaxed_in": "r²SCAN", "before_relaxation": {"source": "a calculated one from the Open Quantum Materials Database", "space_group": "P-6m2", "cell": {"a": 2.967, "c": 11.758}, "sites": [["Mn", "2g", 0, 0, 0.3438], ["Mn", "2h", "1/3", "2/3", 0.1717], ["Ga", "1a", 0, 0, 0], ["C", "2i", "2/3", "1/3", 0.2541], ["As", "1d", "1/3", "2/3", 0.5]]}}, "notes_on_the_results": {"notes": ["The states at the Fermi level are averaged over about 0.1 eV. Its bands overlap so little that this average may be what gives it most of them, so they and the Sommerfeld coefficient are only rough.", "Through its 3 C and 3 As, Mn1 shares a face with 1 Mn, edges with 9 Mn, and corners with 9 Mn (Mn–C/As–Mn 139 to 175°). Through its 3 C, Mn2 shares edges with 3 Mn, and corners with 9 Mn (Mn–C–Mn 100 to 175°). That count leaves out Ga.", "The formation energy is relative to antiferromagnetic δ-Mn (lower in r²SCAN than its usual form), α-Ga, graphite and black As (not its usual form).", "Against the structure on which the magnetic orders were first compared, the lowest one's relaxation strains the crystal by up to 1.0% and shifts atoms by up to 0.05 Å.", "It has no gap, as the valence and conduction bands overlap, by at least 0.12 eV."]}, "run_times": {"relaxation_and_ground_state": ["The learned potential PET-OMat, first guess at the structure, which DFT may not use (8 atoms): 8 s on 4 vCPUs (AMD EPYC).", "r²SCAN single point, 19 runs: from 4 s (8 atoms, 432 k-points, light settings) to 17 s (16 atoms, 288 k-points, spin-polarised, light settings) on 4 vCPUs (AMD EPYC), summing to 2.8 min.", "r²SCAN single point, 11 runs (spin-polarised): from 7 s (16 atoms, 288 k-points, light settings) to 33 s (16 atoms, 867 k-points) on 16 vCPUs, summing to 2.9 min.", "r²SCAN relaxation, 7 runs (spin-polarised): from 19 s (16 atoms, 240 k-points, 6 steps) to 81 s (16 atoms, 240 k-points, 7 steps) on 16 vCPUs, summing to 3.6 min.", "r²SCAN single point with band energies, 4 runs (8 atoms, 1,734 k-points, spin-polarised): from 24 s (bands at 26 k-points) to 74 s (bands at 979 k-points) on 16 vCPUs (Intel Xeon), summing to 3.0 min.", "Together these used 2.7 vCPU-hours."]}}